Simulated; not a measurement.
{"series": "Core levels of the products of the adsorption of SiH2(NHtBu)2 on bare silicides and aluminides", "what_changes": "the compound", "about": "These values are gathered from the members' own records, and the series may have further members that aren't given here. A pair of members is compared in the methods that have both. The methods disagree on it if two put it in opposite orders, each by more than any stated margin, and it's otherwise too close to tell if one is within that margin. Signs are counted likewise. A percentage is null where the mean size is within the margin. Agreement between methods doesn't show that they're right.", "quantities": [{"quantity": "Si 2p3/2 binding energy from the Fermi level, in eV", "methods_and_checks": ["Plane-wave PAW DFT in VASP 6.6.1, as the difference of total energies with and without a core hole, corrected on a surface for the hole's periodic images. Each functional takes the same structure, which r²SCAN+rVV10 in our DFT code relaxed, mostly from a learned potential's proposal. Each element's binding energies are tied to one measured line, so the functionals' agreement on their size shows little, and it's their changes between members that test them. The runs have a frozen core, and on our test molecules r²SCAN's 2p shifts of Al, Si, P and S were on average 6 to 7% larger than all-electron PySCF's, by up to 0.6 eV, and some metals' were off by as large a share or more. A small shift whose initial- and final-state parts nearly cancel can be off by a larger one. A member with unlike atoms of an element gives the sort that its note names. Unless the quantity names an element, that atom can be of another element from one member to the next, as the one that binds comes first. Outside metals each face has its own zero, its vacuum level, so a change of binding energy between faces includes that of their potentials, and spectra wouldn't show it as it stands. Members can differ in their site and coverage, and their own records have the known errors."], "members": [{"member": "bare C54-TiSi₂(001)", "note": "2p3/2 of Si in C8H21N2Si, bonded to H and 2 N, and to Si of the surface; its sort is unchecked against measurements", "r²SCAN": 101.2, "RPBE": 101.14, "PBEsol": 101.16}, {"member": "bare CoSi₂(111), ending in a Si–Co–Si trilayer", "note": "2p3/2 of Si in C8H21N2Si, bonded to H and 2 N, and to Co of the surface; its sort is unchecked against measurements", "r²SCAN": 100.3, "RPBE": 100.33, "PBEsol": 100.34}], "agreement": {"margin": 0.1, "all methods": {"on_each_member's_sign": {"agree": 2, "disagree": 0}, "on_each_pair's_order": {"agree": 1, "disagree": 0}}, "RPBE against r²SCAN": {"on_each_member's_sign": {"agree": 2, "disagree": 0}, "on_each_pair's_order": {"agree": 1, "disagree": 0}, "mean_difference": -0.015, "mean_absolute_difference_as_percent_of_the_mean_size": 0.0, "mean_absolute_difference_in_changes_between_members_as_percent_of_their_mean_size": 10.0}, "PBEsol against r²SCAN": {"on_each_member's_sign": {"agree": 2, "disagree": 0}, "on_each_pair's_order": {"agree": 1, "disagree": 0}, "mean_difference": 0.0, "mean_absolute_difference_as_percent_of_the_mean_size": 0.0, "mean_absolute_difference_in_changes_between_members_as_percent_of_their_mean_size": 8.9}}}, {"quantity": "shift from free SiH2(NHtBu)2's Si bonded to 2 H and 2 N, in eV", "methods_and_checks": ["Plane-wave PAW DFT in VASP 6.6.1, as the difference of total energies with and without a core hole, corrected on a surface for the hole's periodic images. Each functional takes the same structure, which r²SCAN+rVV10 in our DFT code relaxed, mostly from a learned potential's proposal. Each element's binding energies are tied to one measured line, so the functionals' agreement on their size shows little, and it's their changes between members that test them. The runs have a frozen core, and on our test molecules r²SCAN's 2p shifts of Al, Si, P and S were on average 6 to 7% larger than all-electron PySCF's, by up to 0.6 eV, and some metals' were off by as large a share or more. A small shift whose initial- and final-state parts nearly cancel can be off by a larger one. A member with unlike atoms of an element gives the sort that its note names. Unless the quantity names an element, that atom can be of another element from one member to the next, as the one that binds comes first. Outside metals each face has its own zero, its vacuum level, so a change of binding energy between faces includes that of their potentials, and spectra wouldn't show it as it stands. Members can differ in their site and coverage, and their own records have the known errors."], "members": [{"member": "bare C54-TiSi₂(001)", "note": "2p3/2 of Si in C8H21N2Si, bonded to H and 2 N, and to Si of the surface; counted from free SiH2(NHtBu)2's Si bonded to 2 H and 2 N; its sort is unchecked against measurements", "r²SCAN": -1.31, "RPBE": -1.37, "PBEsol": -1.21}, {"member": "bare CoSi₂(111), ending in a Si–Co–Si trilayer", "note": "2p3/2 of Si in C8H21N2Si, bonded to H and 2 N, and to Co of the surface; counted from free SiH2(NHtBu)2's Si bonded to 2 H and 2 N; its sort is unchecked against measurements", "r²SCAN": -0.68, "RPBE": -0.78, "PBEsol": -0.67}], "agreement": {"margin": 0.1, "all methods": {"on_each_member's_sign": {"agree": 2, "disagree": 0}, "on_each_pair's_order": {"agree": 1, "disagree": 0}}, "RPBE against r²SCAN": {"on_each_member's_sign": {"agree": 2, "disagree": 0}, "on_each_pair's_order": {"agree": 1, "disagree": 0}, "mean_difference": -0.08, "mean_absolute_difference_as_percent_of_the_mean_size": 8.0, "mean_absolute_difference_in_changes_between_members_as_percent_of_their_mean_size": 6.3}, "PBEsol against r²SCAN": {"on_each_member's_sign": {"agree": 2, "disagree": 0}, "on_each_pair's_order": {"agree": 1, "disagree": 0}, "mean_difference": 0.055, "mean_absolute_difference_as_percent_of_the_mean_size": 5.5, "mean_absolute_difference_in_changes_between_members_as_percent_of_their_mean_size": 14.3}}}, {"quantity": "N 1s binding energy from the Fermi level, in eV", "methods_and_checks": ["Plane-wave PAW DFT in VASP 6.6.1, as the difference of total energies with and without a core hole, corrected on a surface for the hole's periodic images. Each functional takes the same structure, which r²SCAN+rVV10 in our DFT code relaxed, mostly from a learned potential's proposal. Each element's binding energies are tied to one measured line, so the functionals' agreement on their size shows little, and it's their changes between members that test them. The runs have a frozen core, and on our test molecules r²SCAN's 2p shifts of Al, Si, P and S were on average 6 to 7% larger than all-electron PySCF's, by up to 0.6 eV, and some metals' were off by as large a share or more. A small shift whose initial- and final-state parts nearly cancel can be off by a larger one. A member with unlike atoms of an element gives the sort that its note names. Unless the quantity names an element, that atom can be of another element from one member to the next, as the one that binds comes first. Outside metals each face has its own zero, its vacuum level, so a change of binding energy between faces includes that of their potentials, and spectra wouldn't show it as it stands. Members can differ in their site and coverage, and their own records have the known errors."], "members": [{"member": "bare C54-TiSi₂(001)", "note": "1s of N in C8H21N2Si, bonded to H, C and Si, and to Ti of the surface; its sort is unchecked against measurements", "r²SCAN": 399.13, "RPBE": 399.08, "PBEsol": 399.17}, {"member": "bare CoSi₂(111), ending in a Si–Co–Si trilayer", "note": "1s of N in C8H21N2Si, bonded to H, C and Si, and to Si of the surface; its sort is unchecked against measurements", "r²SCAN": 398.83, "RPBE": 398.86, "PBEsol": 398.95}], "agreement": {"margin": 0.1, "all methods": {"on_each_member's_sign": {"agree": 2, "disagree": 0}, "on_each_pair's_order": {"agree": 1, "disagree": 0}}, "RPBE against r²SCAN": {"on_each_member's_sign": {"agree": 2, "disagree": 0}, "on_each_pair's_order": {"agree": 1, "disagree": 0}, "mean_difference": -0.01, "mean_absolute_difference_as_percent_of_the_mean_size": 0.0, "mean_absolute_difference_in_changes_between_members_as_percent_of_their_mean_size": 26.7}, "PBEsol against r²SCAN": {"on_each_member's_sign": {"agree": 2, "disagree": 0}, "on_each_pair's_order": {"agree": 1, "disagree": 0}, "mean_difference": 0.08, "mean_absolute_difference_as_percent_of_the_mean_size": 0.0, "mean_absolute_difference_in_changes_between_members_as_percent_of_their_mean_size": 26.7}}}, {"quantity": "shift from free SiH2(NHtBu)2's N bonded to H, C and Si, in eV", "methods_and_checks": ["Plane-wave PAW DFT in VASP 6.6.1, as the difference of total energies with and without a core hole, corrected on a surface for the hole's periodic images. Each functional takes the same structure, which r²SCAN+rVV10 in our DFT code relaxed, mostly from a learned potential's proposal. Each element's binding energies are tied to one measured line, so the functionals' agreement on their size shows little, and it's their changes between members that test them. The runs have a frozen core, and on our test molecules r²SCAN's 2p shifts of Al, Si, P and S were on average 6 to 7% larger than all-electron PySCF's, by up to 0.6 eV, and some metals' were off by as large a share or more. A small shift whose initial- and final-state parts nearly cancel can be off by a larger one. A member with unlike atoms of an element gives the sort that its note names. Unless the quantity names an element, that atom can be of another element from one member to the next, as the one that binds comes first. Outside metals each face has its own zero, its vacuum level, so a change of binding energy between faces includes that of their potentials, and spectra wouldn't show it as it stands. Members can differ in their site and coverage, and their own records have the known errors."], "members": [{"member": "bare C54-TiSi₂(001)", "note": "1s of N in C8H21N2Si, bonded to H, C and Si, and to Ti of the surface; counted from free SiH2(NHtBu)2's N bonded to H, C and Si; its sort is unchecked against measurements", "r²SCAN": -0.67, "RPBE": -0.75, "PBEsol": -0.65}, {"member": "bare CoSi₂(111), ending in a Si–Co–Si trilayer", "note": "1s of N in C8H21N2Si, bonded to H, C and Si, and to Si of the surface; counted from free SiH2(NHtBu)2's N bonded to H, C and Si; its sort is unchecked against measurements", "r²SCAN": 0.56, "RPBE": 0.43, "PBEsol": 0.48}], "agreement": {"margin": 0.1, "all methods": {"on_each_member's_sign": {"agree": 2, "disagree": 0}, "on_each_pair's_order": {"agree": 1, "disagree": 0}}, "RPBE against r²SCAN": {"on_each_member's_sign": {"agree": 2, "disagree": 0}, "on_each_pair's_order": {"agree": 1, "disagree": 0}, "mean_difference": -0.105, "mean_absolute_difference_as_percent_of_the_mean_size": 17.1, "mean_absolute_difference_in_changes_between_members_as_percent_of_their_mean_size": 4.1}, "PBEsol against r²SCAN": {"on_each_member's_sign": {"agree": 2, "disagree": 0}, "on_each_pair's_order": {"agree": 1, "disagree": 0}, "mean_difference": -0.03, "mean_absolute_difference_as_percent_of_the_mean_size": 8.1, "mean_absolute_difference_in_changes_between_members_as_percent_of_their_mean_size": 8.1}}}, {"quantity": "C 1s binding energy from the Fermi level, in eV", "methods_and_checks": ["Plane-wave PAW DFT in VASP 6.6.1, as the difference of total energies with and without a core hole, corrected on a surface for the hole's periodic images. Each functional takes the same structure, which r²SCAN+rVV10 in our DFT code relaxed, mostly from a learned potential's proposal. Each element's binding energies are tied to one measured line, so the functionals' agreement on their size shows little, and it's their changes between members that test them. The runs have a frozen core, and on our test molecules r²SCAN's 2p shifts of Al, Si, P and S were on average 6 to 7% larger than all-electron PySCF's, by up to 0.6 eV, and some metals' were off by as large a share or more. A small shift whose initial- and final-state parts nearly cancel can be off by a larger one. A member with unlike atoms of an element gives the sort that its note names. Unless the quantity names an element, that atom can be of another element from one member to the next, as the one that binds comes first. Outside metals each face has its own zero, its vacuum level, so a change of binding energy between faces includes that of their potentials, and spectra wouldn't show it as it stands. Members can differ in their site and coverage, and their own records have the known errors."], "members": [{"member": "bare C54-TiSi₂(001)", "note": "1s of C in C8H21N2Si, bonded to N and 3 C; its own record has a doubt; its sort is unchecked against measurements. With a hole in every cell the work function is under 2 eV, so the species probably draws too many electrons.", "r²SCAN": 286.84, "RPBE": 286.78, "PBEsol": 286.85}, {"member": "bare CoSi₂(111), ending in a Si–Co–Si trilayer", "note": "1s of C in C8H21N2Si, bonded to N and 3 C; the mean of 1 at 286.11 and 1 at 286.10 in r²SCAN; its own record has a doubt; its sort is unchecked against measurements. With a hole in every cell the work function is under 2 eV, so the species probably draws too many electrons.", "r²SCAN": 286.11, "RPBE": 286.15, "PBEsol": 286.24}], "agreement": {"margin": 0.1, "all methods": {"on_each_member's_sign": {"agree": 2, "disagree": 0}, "on_each_pair's_order": {"agree": 1, "disagree": 0}}, "RPBE against r²SCAN": {"on_each_member's_sign": {"agree": 2, "disagree": 0}, "on_each_pair's_order": {"agree": 1, "disagree": 0}, "mean_difference": -0.01, "mean_absolute_difference_as_percent_of_the_mean_size": 0.0, "mean_absolute_difference_in_changes_between_members_as_percent_of_their_mean_size": 13.7}, "PBEsol against r²SCAN": {"on_each_member's_sign": {"agree": 2, "disagree": 0}, "on_each_pair's_order": {"agree": 1, "disagree": 0}, "mean_difference": 0.07, "mean_absolute_difference_as_percent_of_the_mean_size": 0.0, "mean_absolute_difference_in_changes_between_members_as_percent_of_their_mean_size": 16.4}}}, {"quantity": "shift from free SiH2(NHtBu)2's C bonded to N and 3 C, in eV", "methods_and_checks": ["Plane-wave PAW DFT in VASP 6.6.1, as the difference of total energies with and without a core hole, corrected on a surface for the hole's periodic images. Each functional takes the same structure, which r²SCAN+rVV10 in our DFT code relaxed, mostly from a learned potential's proposal. Each element's binding energies are tied to one measured line, so the functionals' agreement on their size shows little, and it's their changes between members that test them. The runs have a frozen core, and on our test molecules r²SCAN's 2p shifts of Al, Si, P and S were on average 6 to 7% larger than all-electron PySCF's, by up to 0.6 eV, and some metals' were off by as large a share or more. A small shift whose initial- and final-state parts nearly cancel can be off by a larger one. A member with unlike atoms of an element gives the sort that its note names. Unless the quantity names an element, that atom can be of another element from one member to the next, as the one that binds comes first. Outside metals each face has its own zero, its vacuum level, so a change of binding energy between faces includes that of their potentials, and spectra wouldn't show it as it stands. Members can differ in their site and coverage, and their own records have the known errors."], "members": [{"member": "bare C54-TiSi₂(001)", "note": "1s of C in C8H21N2Si, bonded to N and 3 C; counted from free SiH2(NHtBu)2's C bonded to N and 3 C; its own record has a doubt; its sort is unchecked against measurements. With a hole in every cell the work function is under 2 eV, so the species probably draws too many electrons.", "r²SCAN": -0.8, "RPBE": -0.89, "PBEsol": -0.82}, {"member": "bare CoSi₂(111), ending in a Si–Co–Si trilayer", "note": "1s of C in C8H21N2Si, bonded to N and 3 C; the mean of 1 at -0.00 and 1 at -0.01 in r²SCAN; counted from free SiH2(NHtBu)2's C bonded to N and 3 C; its own record has a doubt; its sort is unchecked against measurements. With a hole in every cell the work function is under 2 eV, so the species probably draws too many electrons.", "r²SCAN": -0.01, "RPBE": -0.12, "PBEsol": -0.07}], "agreement": {"margin": 0.1, "all methods": {"on_each_member's_sign": {"agree": 1, "disagree": 0, "too_close_to_tell": 1}, "on_each_pair's_order": {"agree": 1, "disagree": 0}}, "RPBE against r²SCAN": {"on_each_member's_sign": {"agree": 1, "disagree": 0, "too_close_to_tell": 1}, "on_each_pair's_order": {"agree": 1, "disagree": 0}, "mean_difference": -0.1, "mean_absolute_difference_as_percent_of_the_mean_size": 24.7, "mean_absolute_difference_in_changes_between_members_as_percent_of_their_mean_size": 2.5}, "PBEsol against r²SCAN": {"on_each_member's_sign": {"agree": 1, "disagree": 0, "too_close_to_tell": 1}, "on_each_pair's_order": {"agree": 1, "disagree": 0}, "mean_difference": -0.04, "mean_absolute_difference_as_percent_of_the_mean_size": 9.9, "mean_absolute_difference_in_changes_between_members_as_percent_of_their_mean_size": 5.1}}}, {"quantity": "shift from free SiH2(NHtBu)2's C bonded to 3 H and C, in eV", "methods_and_checks": ["Plane-wave PAW DFT in VASP 6.6.1, as the difference of total energies with and without a core hole, corrected on a surface for the hole's periodic images. Each functional takes the same structure, which r²SCAN+rVV10 in our DFT code relaxed, mostly from a learned potential's proposal. Each element's binding energies are tied to one measured line, so the functionals' agreement on their size shows little, and it's their changes between members that test them. The runs have a frozen core, and on our test molecules r²SCAN's 2p shifts of Al, Si, P and S were on average 6 to 7% larger than all-electron PySCF's, by up to 0.6 eV, and some metals' were off by as large a share or more. A small shift whose initial- and final-state parts nearly cancel can be off by a larger one. A member with unlike atoms of an element gives the sort that its note names. Unless the quantity names an element, that atom can be of another element from one member to the next, as the one that binds comes first. Outside metals each face has its own zero, its vacuum level, so a change of binding energy between faces includes that of their potentials, and spectra wouldn't show it as it stands. Members can differ in their site and coverage, and their own records have the known errors."], "members": [{"member": "bare C54-TiSi₂(001)", "note": "1s of C in C8H21N2Si, bonded to 3 H and C; counted from free SiH2(NHtBu)2's C bonded to 3 H and C; its own record has a doubt; its sort is unchecked against measurements. With a hole in every cell the work function is under 2 eV, so the species probably draws too many electrons.", "r²SCAN": -1.08, "RPBE": -1.17, "PBEsol": -1.11}, {"member": "bare CoSi₂(111), ending in a Si–Co–Si trilayer", "note": "1s of C in C8H21N2Si, bonded to 3 H and C; counted from free SiH2(NHtBu)2's C bonded to 3 H and C; its sort is unchecked against measurements", "r²SCAN": -0.21, "RPBE": -0.31, "PBEsol": -0.27}], "agreement": {"margin": 0.1, "all methods": {"on_each_member's_sign": {"agree": 2, "disagree": 0}, "on_each_pair's_order": {"agree": 1, "disagree": 0}}, "RPBE against r²SCAN": {"on_each_member's_sign": {"agree": 2, "disagree": 0}, "on_each_pair's_order": {"agree": 1, "disagree": 0}, "mean_difference": -0.095, "mean_absolute_difference_as_percent_of_the_mean_size": 14.7, "mean_absolute_difference_in_changes_between_members_as_percent_of_their_mean_size": 1.1}, "PBEsol against r²SCAN": {"on_each_member's_sign": {"agree": 2, "disagree": 0}, "on_each_pair's_order": {"agree": 1, "disagree": 0}, "mean_difference": -0.045, "mean_absolute_difference_as_percent_of_the_mean_size": 7.0, "mean_absolute_difference_in_changes_between_members_as_percent_of_their_mean_size": 3.4}}}, {"quantity": "shift from the substrate's own line, of a surface atom that the species has changed, in eV", "methods_and_checks": ["Plane-wave PAW DFT in VASP 6.6.1, as the difference of total energies with and without a core hole, corrected on a surface for the hole's periodic images. Each functional takes the same structure, which r²SCAN+rVV10 in our DFT code relaxed, mostly from a learned potential's proposal. Each element's binding energies are tied to one measured line, so the functionals' agreement on their size shows little, and it's their changes between members that test them. The runs have a frozen core, and on our test molecules r²SCAN's 2p shifts of Al, Si, P and S were on average 6 to 7% larger than all-electron PySCF's, by up to 0.6 eV, and some metals' were off by as large a share or more. A small shift whose initial- and final-state parts nearly cancel can be off by a larger one. A member with unlike atoms of an element gives the sort that its note names. Unless the quantity names an element, that atom can be of another element from one member to the next, as the one that binds comes first. Outside metals each face has its own zero, its vacuum level, so a change of binding energy between faces includes that of their potentials, and spectra wouldn't show it as it stands. Members can differ in their site and coverage, and their own records have the known errors."], "members": [{"member": "bare C54-TiSi₂(001)", "note": "2p3/2 of surface Ti bonded to 8 Si, and to N of the species; its sort is unchecked against measurements", "r²SCAN": 0.73, "RPBE": 0.67, "PBEsol": 0.68}, {"member": "bare CoSi₂(111), ending in a Si–Co–Si trilayer", "note": "2p3/2 of surface Co bonded to 7 Si, and to Si of the species; its sort is unchecked against measurements", "r²SCAN": 0.19, "RPBE": 0.16, "PBEsol": 0.15}], "agreement": {"margin": 0.1, "all methods": {"on_each_member's_sign": {"agree": 2, "disagree": 0}, "on_each_pair's_order": {"agree": 1, "disagree": 0}}, "RPBE against r²SCAN": {"on_each_member's_sign": {"agree": 2, "disagree": 0}, "on_each_pair's_order": {"agree": 1, "disagree": 0}, "mean_difference": -0.045, "mean_absolute_difference_as_percent_of_the_mean_size": 9.8, "mean_absolute_difference_in_changes_between_members_as_percent_of_their_mean_size": 5.6}, "PBEsol against r²SCAN": {"on_each_member's_sign": {"agree": 2, "disagree": 0}, "on_each_pair's_order": {"agree": 1, "disagree": 0}, "mean_difference": -0.045, "mean_absolute_difference_as_percent_of_the_mean_size": 9.8, "mean_absolute_difference_in_changes_between_members_as_percent_of_their_mean_size": 1.9}}}]}